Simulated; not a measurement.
{"material": "amorphous Ti₈₅La₁₀Zr₅ oxide", "nominal_atomic_percent": {"La": 3.39, "O": 66.1, "Ti": 28.81, "Zr": 1.69}, "how_its_cells_were_made": "The learned potential PET-MAD-S 1.6 cooled 6 melts of about 100 atoms (starting temperature 2900 to 3100 K) at 64 to 69 K/ps, with its pressure corrected to DFT's, to 45% of their starting temperature, and then to 300 K in a few ps. VASP, in r²SCAN+rVV10 without spin, then relaxed each glass's atoms and volume at 0 K. Springs kept the hot anions from pairing. So fast a quench leaves more disorder than a real glass has, and the composition may really crystallise or unmix.", "cell": "Number 4 of 6. One cell's values scatter about the glass's.", "atoms_in_the_cell": {"La": 4, "O": 66, "Ti": 28, "Zr": 2}, "structure": {"method": "A learned potential's quench, last relaxed in r²SCAN+rVV10 by our DFT code.", "cubic_cell_side_angstrom": 10.496, "positions_angstrom": {"La": [[9.36, 8.23, 9.41], [8.22, 1.71, 7.65], [6.28, 3.15, 1.72], [5.57, 9.64, 1.74]], "O": [[1.35, 5.9, 2.51], [1.25, 8.18, 9.59], [5.25, 5.49, 1.53], [6.86, 7.06, 7.44], [7.12, 3.27, 9.76], [3.6, 6.55, 2.93], [9.54, 6.89, 7.29], [9.18, 4.14, 8.22], [3.91, 4.23, 7.54], [5.52, 5.35, 9.54], [3.27, 9.36, 6.77], [6.38, 7.98, 10.03], [5.06, 10.02, 8.58], [8.17, 7.84, 4.82], [3.42, 1.37, 6.71], [9.42, 2.12, 9.84], [8.68, 9.5, 6.63], [5.28, 8.27, 3.85], [1.84, 5.91, 7.96], [6.71, 0.68, 6.12], [2.01, 0.24, 8.9], [6.38, 0.83, 0.29], [0.59, 4.25, 6.49], [8.17, 9.48, 1.28], [9.89, 3.72, 1.35], [2.43, 8.71, 4.2], [7.64, 10.17, 3.77], [6.68, 4.19, 7.21], [10.29, 9.01, 3.96], [4.45, 0.08, 4.81], [3.72, 0.34, 0.44], [3.1, 6.29, 5.41], [7.45, 2.93, 3.92], [1.51, 0.8, 5.17], [4.42, 2.79, 10.39], [4.77, 1.31, 2.53], [5.66, 8.92, 6.39], [5.59, 1.9, 8.12], [2.42, 3.4, 5.27], [6.85, 7.35, 2.07], [8.14, 1.63, 1.85], [4.02, 3.56, 2.66], [2.0, 3.63, 1.49], [5.22, 2.92, 5.26], [6.03, 5.41, 4.37], [4.12, 7.26, 8.24], [10.35, 10.29, 10.33], [7.85, 5.04, 1.08], [9.35, 1.84, 5.38], [8.03, 5.96, 9.4], [1.35, 3.32, 9.11], [1.56, 9.55, 1.88], [10.41, 5.48, 10.12], [0.43, 1.55, 7.42], [1.5, 1.51, 0.63], [9.77, 7.44, 1.22], [8.08, 10.36, 9.12], [9.24, 5.92, 3.18], [2.91, 5.67, 0.08], [0.18, 3.52, 3.91], [10.27, 1.02, 2.95], [8.46, 4.89, 5.66], [3.44, 8.4, 0.16], [0.69, 9.14, 6.72], [0.46, 6.62, 5.03], [2.24, 1.51, 2.96]], "Ti": [[9.94, 5.08, 4.67], [8.69, 4.07, 10.13], [4.07, 8.88, 5.17], [9.91, 8.19, 5.93], [2.01, 9.65, 0.1], [5.0, 1.07, 9.73], [6.63, 3.96, 5.26], [0.72, 1.61, 9.46], [2.59, 4.86, 6.49], [6.61, 6.24, 0.25], [0.59, 2.67, 2.21], [3.2, 5.09, 1.77], [0.57, 2.41, 5.72], [0.51, 4.75, 8.5], [8.46, 1.37, 3.63], [5.62, 8.15, 8.31], [10.24, 5.7, 1.56], [3.29, 2.04, 1.44], [8.62, 0.47, 0.25], [1.91, 0.07, 7.03], [8.03, 5.7, 7.5], [4.99, 0.43, 6.88], [2.76, 7.09, 9.48], [5.34, 3.84, 8.6], [7.28, 9.38, 5.51], [5.51, 6.54, 3.12], [1.09, 10.24, 3.47], [2.07, 6.93, 4.04]], "Zr": [[8.69, 8.18, 2.8], [3.65, 2.0, 4.46]]}}, "density": {"method": "The volume that VASP's r²SCAN+rVV10 gave after the learned potential's quench.", "known_error": "It was 4% from the measured density (root mean square) in 45 oxide glasses and dense films.", "g_per_cm3": 4.5}, "thermal_conductivity": {"method": "Calculated by the harmonic theory of Allen and Feldman, in r²SCAN+rVV10 without spin, by our plane-wave PAW DFT code. That relaxed the cell's atoms again at its volume, to 0.003 eV/Å, and found its force constants by perturbation theory, at 500 eV and Γ. They were interpolated to 4×4×4 wavevectors, with the long-ranged forces of the Born charges. A mode's diffusivity sums its couplings to the others by the heat flux, and we gave that sum's delta function a Gaussian's standard deviation of 1.2 meV, which is four spacings of the lower half of the modes. The modes have Bose–Einstein statistics, and the structure is frozen at every temperature. Anharmonicity, the long free paths of sound waves, any electrons' heat and a film's interfaces are left out.", "known_error": "It usually reads low, and it failed its check on films. For about 55 bulk oxide glasses at room temperature, it gave a median 0.8 of the measured value, and 0.65 to 1.1 for eight in ten. About a quarter of those were measured as diffusivities, which we multiplied by our own heat capacities. For 19 oxide and nitride films the median was 0.8 too, but that range was 0.5 to 1.6, and it predicted the changes between one laboratory's films no better than assuming none. In–Zn and In–Ga–Zn oxides read 0.45 to 0.75, and no oxide of Hf or Zr could be checked. Other temperatures are nearly unchecked, and the cold values can be much lower still, as Si₃N₄'s was at 100 K.", "at_300_k_w_per_m_k": 1.11, "along_x_y_and_z_at_300_k_w_per_m_k": [1.11, 1.09, 1.13], "by_temperature_w_per_m_k": {"100 K": 0.484, "150 K": 0.722, "200 K": 0.897, "250 K": 1.02, "300 K": 1.11, "400 K": 1.22, "500 K": 1.29, "600 K": 1.33}}, "dielectric_response": {"method": "Perturbation theory in r²SCAN+rVV10 by our DFT code, on a shifted 2×2×2 mesh, with the ions' part from the harmonic modes at Γ. One soft mode can dominate that part in a cell.", "known_error": "These weren't themselves checked against measurements. In 356 oxide cells both constants were a median 2% above those of a method in VASP, whose static constant erred by about 25% against measured oxides. That one was 1.6 to 1.8 times too high for five of nine films with much La or Zr, and only 0.4 to 0.6 of the four highest measured constants, those of Nb₂O₅, SrTa₂O₆, LaLuO₃ and a bismuth borate.", "electronic_dielectric_constant": 5.51, "static_dielectric_constant": 38.3, "mean_born_charges_e": {"La": 4.35, "O": -2.67, "Ti": 5.25, "Zr": 5.7}}, "run_times": ["r²SCAN+rVV10 relaxation, perturbation theory with a field and Allen–Feldman sums in our DFT code (100 atoms): 526 s on 16 vCPUs (AMD EPYC)."]}